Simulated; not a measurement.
{"formula": "CaAl2Si2O8", "space_group": "P-3c1", "property": "Bader charges", "method": {"name": "r²SCAN, with Bader's analysis of the density", "program": "our DFT code", "known_error": "In our tests on over 100 crystals, our DFT code's and VASP's mean charges of an element differed by 0.01 e in the median, and by about 0.3 e at most, in perchlorates, where our DFT code's match a calculation with all the electrons."}, "notes": ["A Bader charge is not an oxidation state: in a salt it's usually smaller, and in an alloy it also counts how the atoms share the space.", "Our own script averages the atoms' charges, and gives any maximum of the density on a bond between two like atoms of a non-metal or metalloid to those atoms.", "The remaining notes are on the crystal's structure and ground state.", "The gap in r²SCAN is typically 20 to 30% too narrow, by our tests."], "values": {"mean_charges_e": {"Ca": 1.69, "Al": 2.58, "Si": 3.33, "O": -1.69}, "mean_basin_volumes_Å3": {"Ca": 12.4, "Al": 3.5, "Si": 2.8, "O": 17.1}}, "structure": {"cell": {"a": 5.111, "c": 14.725}, "sites": [["Ca", "2b", 0, 0, 0], ["Al", "4d", "1/3", "2/3", 0.1409], ["Si", "4d", "1/3", "2/3", 0.3641], ["O", "4d", "1/3", "2/3", 0.2565], ["O", "12g", 0.0135, 0.3908, 0.4034]], "relaxed_in": "r²SCAN", "starting_structure": "a calculated one from the Materials Project"}, "ground_state": {"method": "r²SCAN", "program": "our DFT code", "energy_above_hull_meV_per_atom": 1, "magnetic_order": "none"}, "notes_on_the_results": {"notes": ["The basins leave out 3% of the cell, where the density is under 0.001 electrons per bohr³."]}, "run_times": {"this_property": ["Our DFT code, r²SCAN single point with Bader charges (26 atoms, 144 k-points): 28 s on 4 vCPUs (AMD EPYC)."]}}